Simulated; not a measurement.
{"formula": "Mn15Si26", "space_group": "I-42d", "property": "relaxed structure and ground state", "method": {"name": "PBEsol", "program": "dft", "in_general": "The crystal is relaxed with density functional theory in a plane-wave PAW code, using PBEsol, a GGA functional, with spin. DFT starts from a learned potential's guess (PET-MAD or PET-OMat) where that lies near the starting structure, and from the starting structure too where the guess goes far. A few collinear magnetic orders are tried wherever a moment survives, and the relaxation keeps the starting symmetry unless such an order lowers it. All this is at 0 K, for perfectly ordered crystals, without zero-point energy, spin–orbit coupling, a Hubbard U or long-range dispersion forces."}, "values": {"volume_Å3_per_atom": 11.63, "density_g_per_cm3": 5.41, "formation_energy_eV_per_atom": -0.519, "band_gap_eV": 0.0, "magnetic_order": "none"}, "structure": {"cell": {"a": 5.44, "c": 64.439}, "sites": [["Mn", "4a", 0, 0, 0], ["Mn", "8c", 0, 0, 0.0663], ["Mn", "8c", 0, 0, 0.1336], ["Mn", "8c", 0, 0, 0.1989], ["Mn", "8c", 0, 0, 0.2674], ["Mn", "8c", 0, 0, 0.3319], ["Mn", "8c", 0, 0, 0.4011], ["Mn", "8c", 0, 0, 0.4653], ["Si", "8d", 0.3468, 0.25, 0.125], ["Si", "16e", 0.155, 0.6972, 0.2197], ["Si", "16e", 0.1536, 0.2117, 0.8955], ["Si", "16e", 0.1532, 0.7297, 0.4896], ["Si", "16e", 0.1639, 0.1691, 0.433], ["Si", "16e", 0.1572, 0.1854, 0.1647], ["Si", "16e", 0.16, 0.6763, 0.9512]], "relaxed_in": "PBEsol", "starting_structure": "a measured one from the Crystallography Open Database", "before_relaxation": {"space_group": "I-42d", "cell": {"a": 5.531, "c": 65.311}, "sites": [["Mn", "4a", 0, 0, 0], ["Mn", "8c", 0, 0, 0.0653], ["Mn", "8c", 0, 0, 0.133], ["Mn", "8c", 0, 0, 0.1996], ["Mn", "8c", 0, 0, 0.2669], ["Mn", "8c", 0, 0, 0.3326], ["Mn", "8c", 0, 0, 0.4013], ["Mn", "8c", 0, 0, 0.4644], ["Si", "8d", 0.3479, 0.25, 0.125], ["Si", "16e", 0.1485, 0.6811, 0.2189], ["Si", "16e", 0.1523, 0.2256, 0.8937], ["Si", "16e", 0.1555, 0.7161, 0.4881], ["Si", "16e", 0.1566, 0.1657, 0.432], ["Si", "16e", 0.1591, 0.1878, 0.1652], ["Si", "16e", 0.1642, 0.6833, 0.952]]}}, "measured": ["The calculation began from the structure of COD 2310427 (Knott et al., Acta Crystallographica, 1967)."], "notes_on_the_results": {"notes": ["Relaxed Mn₁₅Si₂₆: space group I-42d, 82 atoms in the primitive cell, 11.63 Å³ per atom, 5.41 g/cm³", "Neighbours: Mn1, Mn3, Mn5, Mn7 and Mn8 have 8 Si at 2.27 to 2.51 Å and 4 Mn at 2.92 to 2.94 Å. Mn2 has 10 Si (4 at 2.26 to 2.27 and 6 at 2.57 to 2.84 Å) and 4 Mn (2 at 2.89 and 2 at 2.90 Å). Mn4 and Mn6 have 8 Si at 2.26 to 2.57 Å and 4 Mn at 2.89 to 2.93 Å. Si1 and Si4 have 4 Mn at 2.31 to 2.43 Å and 6 Si at 2.58 to 2.83 Å. Si2 has 5 Mn at 2.29 to 2.69 Å and 4 Si at 2.46 to 2.73 Å. Si3 has 5 Mn (4 at 2.30 to 2.48 and 1 at 2.84 Å) and 7 Si at 2.51 to 2.85 Å. Si5 and Si7 have 5 Mn at 2.26 to 2.57 Å and 5 Si at 2.41 to 2.73 Å. Si6 has 5 Mn at 2.27 to 2.57 Å and 7 Si at 2.43 to 2.91 Å.", "Formation energy: −0.519 eV per atom, from α-Mn (space group I-43m, taken as ferrimagnetic, unlike the real metal) and Si (space group Fd-3m).", "Magnetism: no moments. No lower state came from starting with parallel or opposed spins.", "Band gap (PBEsol): none, so it is a metal. Its Fermi level lies less than 0.1 eV below a gap of about 0.8 eV, with 2 holes between them for every 82 atoms. The density of states at the Fermi level, averaged over about 0.1 eV, is 0.46 per eV per atom."]}, "run_times": {"this_calculation": ["The learned potential PET-OMat, first guess at the structure, which DFT may not use (82 atoms): 13 s on 4 vCPUs (AMD EPYC).", "PBEsol single point, 22 runs (82 atoms): from 24 s (49 k-points, light settings) to 5.0 min (49 k-points, spin-polarised, light settings) on 16 vCPUs, summing to 47 min.", "PBEsol relaxation (82 atoms, 49 k-points, 5 steps): 50 s on 16 vCPUs (AMD EPYC).", "PBEsol single point with band energies (82 atoms, 49 k-points, bands at 55 k-points): 5.0 min on 16 vCPUs (Intel Xeon).", "Together these used 14 vCPU-hours."]}}